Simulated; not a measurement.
{"formula": "Pd9Bi2Te", "space_group": "P4/mmm", "property": "plasma frequency and Fermi velocity", "method": {"name": "r²SCAN", "program": "The DFT code and BoltzTraP2 26.3.1", "known_error": "In our tests on 28 metals, its plasma frequencies missed the measured ones by 13% in the median and were mostly too high, most of all in the magnets Fe and FeSn, at 1.7 and 2.6 times the measured."}, "notes": ["BoltzTraP2 interpolated the bands from 1656 irreducible k-points. The sums over the Fermi surface are at 300 K, without spin–orbit coupling. The plasma frequency is Drude's, unscreened. All electrons are taken to have one mean free path λ, which isn't calculated. Correlations that make electrons heavier are left out."], "structure": {"cell": {"a": 4.075, "c": 12.384}, "sites": [["Pd", "1a", 0, 0, 0], ["Pd", "2e", 0, 0.5, 0.5], ["Pd", "2g", 0, 0, 0.3358], ["Pd", "4i", 0, 0.5, 0.1672], ["Bi", "2h", 0.5, 0.5, 0.3299], ["Te", "1c", 0.5, 0.5, 0]], "relaxed_in": "r²SCAN", "starting_structure": "a calculated one from the Alexandria database"}, "values": {"plasma_frequency_eV": 3.49, "rms_fermi_velocity_1e5_m_per_s": 2.91, "resistivity_times_mean_free_path_1e-16_ohm_m2": 14.0, "lowest_plasma_frequency_eV": 3.46, "highest_plasma_frequency_eV": 3.54, "resistivity_times_mean_free_path_along_best_axis_1e-16_ohm_m2": 13.7, "resistivity_times_mean_free_path_along_worst_axis_1e-16_ohm_m2": 14.9}, "ground_state": {"method": "r²SCAN", "program": "dft", "energy_above_hull_meV_per_atom": 65, "magnetic_order": "none"}, "notes_on_the_results": {"notes": ["The plasma frequency is 3.46 eV in the ab plane and 3.54 along c, with a root mean square of 3.49. On their own k-mesh, these sums have 0.94 states per eV and atom at the Fermi level.", "The resistivity times λ is 13.7 × 10⁻¹⁶ Ω m² in the ab plane and 14.9 along c, with a harmonic mean of 14.0."]}, "run_times": {"this_property": ["r²SCAN single point with band energies (12 atoms, 256 k-points, bands at 50 k-points): 50 s on 4 vCPUs (Intel Xeon).", "r²SCAN single point with band energies, 10 runs (12 atoms, 256 k-points): from 9 s (bands at 270 k-points) to 87 s (bands at 320 k-points) on 16 vCPUs, summing to 4.5 min.", "BoltzTraP2, band interpolation and Boltzmann transport, 5 runs (12 atoms, 10 bands): from 6 s (270 irreducible k-points) to 48 s (1,656 irreducible k-points) on 4 vCPUs, summing to 83 s.", "Together these used 81 vCPU-minutes."]}}